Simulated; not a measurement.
{"formula": "Na2PuAlH8", "space_group": "P2/m", "property": "effective masses", "method": {"name": "r²SCAN without spin–orbit coupling or phonons, as the bare bands' conductivity masses, averaged over each edge's carriers at 300 K", "program": "The DFT code and BoltzTraP2 26.3.1", "known_error": "We have no test on magnets or on f bands, whose masses depend strongly on the functional."}, "notes": ["A carrier's mass is the harmonic mean over directions.", "The distance to the next band is the least at one k-point, among the states within 0.1 eV of the edge.", "The moments are held in their order, which a real crystal may have lost at 300 K. Another order, even of nearly the same energy, can halve or double a heavy mass.", "Values are capped at 50 mₑ. A heavier mass is only rough, and the interpolation's noise can make it far too light.", "In reality an actinide's 5f bands are much changed by spin–orbit coupling and by correlation, which are left out, so the figures for any edge that is made of them are only a rough guide.", "The remaining notes are on the crystal's structure and ground state.", "A partly filled 5f shell has several states in r²SCAN, and a calculation can end in one that is up to 0.1 eV per atom above the lowest, with another gap and another ranking of the magnetic orders.", "r²SCAN puts the filled 5f levels of plutonium too high and the empty ones too low, so the real gap may be much wider than r²SCAN's.", "With spin–orbit coupling a gap in r²SCAN is usually too narrow, so it needn't be nearer the real one than the gap without.", "r²SCAN can choose the wrong magnetic order, or give one to a crystal that really has none."], "caution": "Some of these results are doubtful; see the notes after them.", "structure": {"cell": {"a": 3.68, "b": 5.643, "c": 6.055, "beta": 104.82}, "sites": [["Na", "2m", 0.3679, 0, 0.7208], ["Pu", "1b", 0, 0.5, 0], ["Al", "1f", 0, 0.5, 0.5], ["H", "2j", 0.5, 0.2476, 0], ["H", "2n", 0.3608, 0.5, 0.7394], ["H", "4o", 0.1549, 0.2721, 0.3408]], "relaxed_in": "r²SCAN", "starting_structure": "a calculated one from the Alexandria database"}, "values": {"electron_mass_mₑ": 0.88, "electron_masses_by_direction_mₑ": {"at 6° from a": 0.6, "along b": 0.67, "at 6° from the normal to the ab plane": 3.7}, "electron_density_of_states_mass_mₑ": 0.98, "effective_density_of_conduction_states_at_300_K_per_cm3": 2.4e+19, "distance_to_the_next_conduction_band_of_its_spin_eV": 0.22, "hole_mass_mₑ": 2.5, "hole_masses_by_direction_mₑ": {"along a": 0.88, "normal to the ab plane": 23, "along b": "over 50"}, "hole_density_of_states_mass_mₑ": 5.5, "effective_density_of_valence_states_at_300_K_per_cm3": 3.2e+20, "distance_to_the_next_valence_band_of_its_spin_eV": 0.33}, "ground_state": {"method": "r²SCAN", "program": "dft", "energy_above_hull_meV_per_atom": 57, "magnetic_order": "antiferromagnetic"}, "notes_on_the_results": {"notes": ["Spin–orbit coupling, which is left out, takes much of r²SCAN's gap, so the real masses may be far from these, and even several times lighter.", "Holes: 0.88 mₑ along a, 22.7 normal to the ab plane and 83 along b, with a harmonic mean of 2.51. Their density-of-states mass, with all bands and valleys, is 5.49 mₑ. At the edge's own wavevector, the next band of its spin lies 0.43 eV lower. Among the states within 0.1 eV of the edge, that vertical distance falls to about 0.33 eV.", "The gap of these bands, 0.25 eV, is well under HSE06's, 1.46, so their edges may be other states than the real ones, or have other shapes.", "The magnetic cell is twice as large as the crystal's primitive cell. That folds the bands, so the next band can be the same one, brought from another wavevector.", "The remaining notes are on the crystal's structure and ground state.", "The ground state's moments on plutonium are the spins alone, without the orbital moments that spin–orbit coupling brings. The real moments on plutonium, and their order, may be quite different, or they may vanish."]}, "run_times": {"this_property": ["r²SCAN single point with band energies, 6 runs (24 atoms, 375 k-points, spin-polarised): from 42 s (bands at 68 k-points) to 92 s (bands at 320 k-points) on 16 vCPUs (Intel Xeon), summing to 6.8 min.", "BoltzTraP2, band interpolation and Boltzmann transport (24 atoms, 8 bands, 590 irreducible k-points): 23 s on 4 vCPUs (AMD EPYC).", "Together these used 1.9 vCPU-hours."]}}